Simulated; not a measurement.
{"formula": "FePt2Sn4", "space_group": "R-3m", "property": "magnetic ground state among collinear orders", "method": {"name": "r²SCAN", "program": "dft", "known_error": "On metals of V to Ni other than oxides and halides in our tests, it told rightly whether a magnet has a net moment or is an antiferromagnet in 82 of 96, made strong magnets' net moments 14% too large on average, and gave moments to 13 of 22 that have no magnetic order. Its competing phases and elements may have used any of our builds. Put on one zero, their energies agreed within 0.13 meV per atom in nine of ten, but about one magnetic run in fifty ended in another state."}, "notes": ["The moments are spins alone, and a site's is that within a sphere whose radius is about 0.4 of its atom's shortest bond.", "The values with spin–orbit coupling rest on a further run, with no atom moved and the spins started along c. All the others leave it out.", "r²SCAN puts the magnetic metals Cr, Fe and Co too low in energy beside many of their compounds, so one that has been made can seem unstable, most of all where that element is among its competing phases.", "Plain r²SCAN's moments in the antiferromagnetic metals that we tested were about right where the measured ones are large, but 1 to 2 μB too high where those are about 2 μB or less. Plain r²SCAN also gives moments, small or large, to many metals that have no magnetic order."], "caution": "Some of these results are doubtful; see the notes after them.", "values": {"magnetic_order": "antiferromagnetic", "kind_of_order_is_decided_in_this_method": true, "net_moment_μB_per_formula_unit": 0.0, "site_moments_μB": {"Fe": [2.87, -2.87]}, "with_spin_orbit": {"sizes_of_spin_moments_μB": {"Fe": 2.85}}, "without_it_on_the_same_k_points": {"sizes_of_spin_moments_μB": {"Fe": 2.84}}, "list_of_orders": [{"order": "spins opposed in 2/3 of the Fe–Fe pairs at 4.32 Å, 1/3 at 7.49 Å and 1/3 at 9.40 Å", "energy_meV_per_magnetic_atom": -108}, {"order": "the ground state's order (spins opposed in 2/3 of the Fe–Fe pairs at 4.32 Å, 2/3 at 7.49 Å and 1/3 at 9.40 Å)", "energy_meV_per_magnetic_atom": -105}, {"order": "spins opposed in 2/3 of the Fe–Fe pairs at 4.32 Å, 2/3 at 7.49 Å and 2/3 at 9.40 Å", "energy_meV_per_magnetic_atom": -87}, {"order": "spins opposed in none of the Fe–Fe pairs at 4.32 Å, none at 7.49 Å and all at 9.40 Å", "energy_meV_per_magnetic_atom": -1.6}, {"order": "parallel spins", "energy_meV_per_magnetic_atom": 0}]}, "structure": {"cell": {"a": 4.325, "c": 27.168}, "sites": [["Fe", "3a", 0, 0, 0], ["Pt", "6c", 0, 0, 0.0949], ["Sn", "6c", 0, 0, 0.2011], ["Sn", "6c", 0, 0, 0.3791]], "relaxed_in": "r²SCAN", "starting_structure": "a calculated one from the Alexandria database"}, "ground_state": {"method": "r²SCAN", "program": "dft", "energy_above_hull_meV_per_atom": 51}, "notes_on_the_results": {"notes": ["By their coarse meshes of k-points, the list's energies can be several meV off.", "Spins are opposed in 2/3 of the Fe–Fe pairs at 4.33 Å. The spins form alternating (101) layers, 3.7 Å apart.", "This is the lowest state found from six collinear starts. The list's distances and energies, per Fe, are from rougher runs with fewer k-points, on the structure to which parallel spins first relaxed. With the two compared states relaxed and with the full k-points, this state lies 113 meV per Fe below parallel spins. The order that is lowest in the list ends 2.7 meV per Fe above this one. The list leaves out the state without moments, which lies at +1224.", "Parallel spins gain 5.8 meV per Fe in another structure, to which an opposed order led, and the comparison allows for that.", "In its magnetic order, a distortion strains the crystal by up to 0.3% and shifts atoms by up to 0.01 Å, which is averaged out in the structure that is given."]}}